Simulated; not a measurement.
{"formula": "TaPd5Au2", "space_group": "I4/mmm", "property": "relaxed structure and formation energy", "method": {"name": "r²SCAN", "program": "dft", "known_error": "On alloys and other crystals with few anions or none in our tests, it missed measured formation enthalpies by 0.05 eV per atom and volumes by 1.5% on average. Its competing phases and elements may have used any of our builds. Put on one zero, their energies agreed within 0.13 meV per atom in nine of ten, but about one magnetic run in fifty ended in another state."}, "notes": ["A learned potential took the relaxation's first steps, and DFT finished it. No distortion of lower symmetry was looked for, except any that an order of spins or orbitals brings, so the crystal may be unstable against one.", "The values with spin–orbit coupling rest on a further run, with no atom moved. All the others leave it out.", "The hull is built from a list of measured and predicted phases of these elements, in the same method. Most of those were relaxed by a learned potential and then loosely by DFT, which in a few left the potential's cell as it was.", "In our tests the cohesive energies of 22 transition metals missed by 0.4 eV per atom on average, and a compound carries its elements' errors in proportion.", "The states at the Fermi level are averaged over about 0.1 eV.", "A label such as Pd1 counts that element's sites, in the structure's order.", "The formation energy is relative to bcc Ta, fcc Pd (ferromagnetic in r²SCAN, unlike the real metal; the moments lower that metal by about 10 meV per Pd atom) and fcc Au.", "Our list of phases has no other structure of this formula, so none was compared."], "values": {"formation_energy_eV_per_atom": -0.337, "energy_above_hull_meV_per_atom": 0, "cohesive_energy_eV_per_atom": 4.75, "band_gap_eV": 0.0, "states_at_fermi_level_per_eV_per_atom": 0.37, "unenhanced_sommerfeld_coefficient_mJ_per_K2_per_mol_of_atoms": 0.88, "density_g_per_cm3": 14.6, "volume_Å3_per_atom": 15.74, "magnetic_order": "none", "formation_energy_with_spin_orbit_eV_per_atom": -0.339, "band_gap_with_spin_orbit_eV": 0.0, "states_at_fermi_level_with_spin_orbit_per_eV_per_atom": 0.37, "dimensions_of_bonding": 3, "is_polar": false, "nearest_neighbours_Å": {"Pd–Pd": 2.73, "Ta–Pd": 2.73, "Au–Au": 2.83}, "neighbours": {"Ta": "12 Pd (8 at 2.73 and 4 at 2.82 Å) [cuboctahedron]", "Pd1": "8 Pd at 2.73 Å and 4 Ta at 2.82 Å [cuboctahedron]", "Pd2": "2 Ta at 2.73 Å, 6 Pd (2 at 2.73 and 4 at 2.82 Å) and 4 Au (2 at 2.84 and 2 at 2.94 Å) [cuboctahedron]", "Au": "4 Au at 2.83 Å and 8 Pd (4 at 2.84 and 4 at 2.94 Å) [cuboctahedron]"}, "shortest_distances_of_other_pairs_Å": {"Ta–Ta": 3.99}, "lowest_mixture_of_other_formulas": [{"formula": "TaPd6Au5", "space_group": "Cmmm", "share_of_atoms": 0.5, "formation_energy_eV_per_atom": -0.257, "structure_is_from": "Alexandria"}, {"formula": "TaPd6Au", "space_group": "P4/mmm", "share_of_atoms": 0.333, "formation_energy_eV_per_atom": -0.363, "structure_is_from": "Alexandria"}, {"formula": "TaPd3", "space_group": "I4/mmm", "share_of_atoms": 0.167, "formation_energy_eV_per_atom": -0.481, "structure_is_from": "the Materials Project"}], "energy_above_that_mixture_meV_per_atom": -7}, "structure": {"cell": {"a": 3.993, "c": 15.794}, "sites": [["Ta", "2a", 0, 0, 0], ["Pd", "2b", 0, 0, 0.5], ["Pd", "8g", 0, 0.5, 0.1176], ["Au", "4e", 0, 0, 0.2543]], "relaxed_in": "r²SCAN", "before_relaxation": {"source": "a calculated one from the Alexandria database", "space_group": "I4/mmm", "cell": {"a": 4.028, "c": 15.965}, "sites": [["Ta", "2a", 0, 0, 0], ["Pd", "2b", 0, 0, 0.5], ["Pd", "8g", 0, 0.5, 0.1177], ["Au", "4e", 0, 0, 0.2541]]}}, "notes_on_the_results": {"notes": ["The relaxed crystal is itself among the listed phases, one from Alexandria.", "No lower state came from starting with parallel or opposed spins."]}, "run_times": {"relaxation_and_ground_state": ["The learned potential PET-MAD, first guess at the structure, which DFT may not use (8 atoms): 12 s on 4 vCPUs (AMD EPYC).", "r²SCAN single point, 9 runs (8 atoms): from 6 s (243 k-points, light settings) to 13 s (800 k-points) on 4 vCPUs (AMD EPYC), summing to 80 s.", "r²SCAN single point, 3 runs (16 atoms, spin-polarised, light settings): from 13 s (196 k-points) to 24 s (288 k-points) on 16 vCPUs (AMD EPYC), summing to 53 s.", "r²SCAN relaxation (8 atoms, 400 k-points, 6 steps): 15 s on 4 vCPUs (AMD EPYC).", "r²SCAN single point with band energies (8 atoms, 400 k-points, bands at 172 k-points): 25 s on 4 vCPUs (AMD EPYC).", "r²SCAN single point with density of states (8 atoms, 144 k-points, 1,152-point k-mesh for the density of states): 17 s on 4 vCPUs (AMD EPYC).", "r²SCAN+SOC single point with density of states (8 atoms, 144 k-points, 1,152-point k-mesh for the density of states): 17 s on 16 vCPUs (AMD EPYC).", "Together these used 29 vCPU-minutes."]}}